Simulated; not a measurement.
{"formula": "WPd2Pt3", "space_group": "Cmmm", "property": "relaxed structure and formation energy", "method": {"name": "r²SCAN", "program": "our DFT code", "known_error": "On alloys and other crystals with few anions or none in our tests, it missed measured formation enthalpies by 0.05 eV per atom and volumes by 1.5% on average. Its competing phases and elements may have used any of our builds. Put on one zero, their energies agreed within 0.13 meV per atom in nine of ten, but about one magnetic run in fifty ended in another state."}, "notes": ["A learned potential took the relaxation's first steps, and DFT finished it. No distortion of lower symmetry was looked for, except any that an order of spins or orbitals brings, so the crystal may be unstable against one.", "The values with spin–orbit coupling rest on a further run, with no atom moved. All the others leave it out. In our tests on six compounds, our DFT code and VASP differed by 0.01 eV per atom on average in the coupling's effect on the formation energy.", "The hull is built from a list of measured and predicted phases of these elements, in the same method. Most of those were relaxed by a learned potential and then loosely by DFT, which in a few left the potential's cell as it was.", "In our tests the cohesive energies of 22 transition metals missed by 0.4 eV per atom on average, and a compound carries its elements' errors in proportion.", "The states at the Fermi level are averaged over about 0.1 eV.", "A label such as Pt1 counts that element's sites, in the structure's order.", "The formation energy is relative to bcc W, fcc Pd (ferromagnetic in r²SCAN, unlike the real metal; the moments lower that metal by about 10 meV per Pd atom) and fcc Pt.", "Our list of phases has no other structure of this formula, so none was compared."], "values": {"formation_energy_eV_per_atom": -0.195, "energy_above_hull_meV_per_atom": 26, "cohesive_energy_eV_per_atom": 5.73, "band_gap_eV": 0.0, "states_at_fermi_level_per_eV_per_atom": 0.59, "unenhanced_sommerfeld_coefficient_mJ_per_K2_per_mol_of_atoms": 1.39, "density_g_per_cm3": 18.0, "volume_Å3_per_atom": 15.1, "magnetic_order": "none", "formation_energy_with_spin_orbit_eV_per_atom": -0.183, "band_gap_with_spin_orbit_eV": 0.0, "states_at_fermi_level_with_spin_orbit_per_eV_per_atom": 0.62, "dimensions_of_bonding": 3, "is_polar": false, "nearest_neighbours_Å": {"Pd–Pt": 2.71, "W–Pd": 2.71, "Pt–Pt": 2.74}, "neighbours": {"W": "4 Pd at 2.71 Å and 8 Pt (4 at 2.74 and 4 at 2.79 Å) [cuboctahedron]", "Pd": "2 W at 2.71 Å, 8 Pt (2 at 2.71, 4 at 2.79 and 2 at 2.86 Å) and 2 Pd at 2.88 Å [cuboctahedron]", "Pt1": "4 Pd at 2.71 Å, 4 Pt at 2.74 Å and 4 W at 2.79 Å [cuboctahedron]", "Pt2": "4 Pt (2 at 2.74 and 2 at 2.83 Å), 2 W at 2.74 Å and 6 Pd (4 at 2.79 and 2 at 2.86 Å) [cuboctahedron]"}, "shortest_distances_of_other_pairs_Å": {"W–W": 3.94}, "lowest_mixture_of_other_formulas": [{"formula": "WPd4Pt4", "space_group": "I4/mmm", "share_of_atoms": 0.75, "formation_energy_eV_per_atom": -0.179, "structure_is_from": "Alexandria"}, {"formula": "WPt2", "space_group": "Immm", "share_of_atoms": 0.25, "formation_energy_eV_per_atom": -0.348, "structure_is_from": "the Materials Project"}], "energy_above_that_mixture_meV_per_atom": 26}, "structure": {"cell": {"a": 3.936, "b": 11.665, "c": 3.945}, "sites": [["W", "2a", 0, 0, 0], ["Pd", "4i", 0, 0.3402, 0], ["Pt", "2c", 0.5, 0, 0.5], ["Pt", "4j", 0, 0.1629, 0.5]], "relaxed_in": "r²SCAN", "before_relaxation": {"source": "a calculated one from the Alexandria database", "space_group": "Cmmm", "cell": {"a": 3.966, "b": 11.764, "c": 3.976}, "sites": [["W", "2a", 0, 0, 0], ["Pd", "4i", 0, 0.34, 0], ["Pt", "2c", 0.5, 0, 0.5], ["Pt", "4j", 0, 0.1627, 0.5]]}}, "notes_on_the_results": {"notes": ["No lower state came from starting with parallel or opposed spins."]}, "run_times": {"relaxation_and_ground_state": ["The learned potential PET-MAD, first guess at the structure, which DFT may not use (6 atoms): 11 s on 4 vCPUs (AMD EPYC).", "Our DFT code, r²SCAN single point, 11 runs: from 8 s (6 atoms, 324 k-points, light settings) to 32 s (12 atoms, 200 k-points, spin-polarised, light settings) on 4 vCPUs (AMD EPYC), summing to 2.6 min.", "Our DFT code, r²SCAN single point, 2 runs (12 atoms, spin-polarised, light settings): 13 s (200 k-points) and 13 s (270 k-points) on 16 vCPUs (AMD EPYC).", "Our DFT code, r²SCAN relaxation (6 atoms, 400 k-points, 5 steps): 13 s on 4 vCPUs (AMD EPYC).", "Our DFT code, r²SCAN relaxation (6 atoms, 972 k-points, 4 steps): 11 s on 16 vCPUs (AMD EPYC).", "Our DFT code, r²SCAN single point with band energies (6 atoms, 480 k-points, bands at 375 k-points): 7 s on 16 vCPUs (AMD EPYC).", "Our DFT code, r²SCAN single point with density of states (6 atoms, 288 k-points, 2,304-point k-mesh for the density of states): 21 s on 4 vCPUs (AMD EPYC).", "Our DFT code, r²SCAN+SOC single point with density of states (6 atoms, 288 k-points, 2,304-point k-mesh for the density of states): 26 s on 16 vCPUs (AMD EPYC).", "Together these used 32 vCPU-minutes."]}}